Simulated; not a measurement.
{"material": "amorphous Hf₆₉Zr₂₀Al₁₁ oxide", "family": "amorphous high-κ oxides", "design": {"base": "Hf", "second": "Al", "second_percent": 11, "third": "Zr", "third_percent": 20, "fourth": null, "fourth_percent": 0, "nitrogen": 0}, "nominal_atomic_percent": {"Al": 3.74, "Hf": 23.43, "O": 66.04, "Zr": 6.79}, "method": "One cell of this glass, which learned potentials quenched from the melt and DFT then relaxed. One cell's values scatter about the glass's. Springs kept the hot anions from pairing. So fast a quench leaves more disorder than a real glass has, and the composition may really crystallise or unmix. VASP then calculated the cells in r²SCAN+rVV10 at one k-point, without spin. A cell counts as relaxed if no force is over 0.15 eV/Å. A learned potential proposes how the ions follow a strain or a field, and directions in which it slides are pinned. That can leave one cell's modulus a fifth too high. The moduli are Voigt's averages, an upper bound. Neighbours are counted within 1.32 times the cation's usual distance to its three nearest anions, and their means are over the cations. The mean bond length averages each kind of bond's median. The formation energy is from the elements' crystals and molecules, whose runs had their own cutoff and k-meshes, with no correction. The electrons' responses are plain r²SCAN's. The spectrum is of independent electrons on a finer mesh, with the empty bands raised by HSE06's shift. Tauc's line is fitted where α is 30,000 to 200,000 per cm, and no gap is given where it ends well below the cells' lowest transitions. The index is at 633 nm, from ε∞ in a finite field, with that spectrum's dispersion.", "check_against_measurements": {"summary": "Against measurements on dense films and bulk glasses of oxides and oxynitrides, this method's mean error, and its root-mean-square error in a change, were: density 1% low and 5% (45 cases); Young's modulus 18% low and 21% (29 cases); index 1% high and 3% (34 cases); dielectric constant κ 3% low and 37% (76 cases); Tauc gap 13% low and 23% (31 cases, and 1 with no value). Over amorphous materials of all sorts, they were 1% high and 2% for 50 bond lengths, and 1% high and 13% for 53 coordination numbers. No formation energy or thermal conductivity was compared.", "properties": {"density": {"bar": "met", "least_change_taken_as_resolved": "12%"}, "Young's modulus": {"bar": "missed, with an error in a change of 21% (23% among films), against a bar of 11% and 64% for predicting no change", "least_change_taken_as_resolved": "26%"}, "refractive index": {"bar": "missed, with an error in a change of 4.1% among films, against a bar of 3.5% and 19% for predicting no change", "least_change_taken_as_resolved": "7%"}, "dielectric constant κ": {"bar": "missed, with an error in a change of 37% (45% among films), against a bar of 15% and 90% for predicting no change", "least_change_taken_as_resolved": "57%"}, "Tauc gap": {"bar": "missed, with an error in a change of 23%, against a bar of 9% and 39% for predicting no change", "least_change_taken_as_resolved": "26%"}, "mean bond length": {"bar": "missed, with an error in a change of 2.7% among films, against a bar of 2% and 22% for predicting no change", "least_change_taken_as_resolved": "4%"}, "mean coordination number": {"bar": "missed, with an error in a change of 13% (15% among films), against a bar of 10% and 69% for predicting no change", "least_change_taken_as_resolved": "17%"}}}, "atoms_in_the_cell": {"Al": 4, "Hf": 24, "O": 68, "Zr": 7}, "density_g_per_cm3": 8.061, "youngs_modulus_gpa": 122.727, "mean_coordination": 6.143, "mean_bond_length_angstrom": 2.077, "formation_energy_ev_per_atom": -3.653, "static_dielectric_constant": 19.543, "refractive_index": 2.069, "tauc_gap_ev": 5.437, "bulk_modulus_gpa": 123.915, "shear_modulus_gpa": 45.967, "electronic_dielectric_constant": 4.157, "hse06_gap_between_levels_at_gamma_ev": 5.272, "failures": [], "structure_from_the_learned_potential": {"cubic_cell_side_angstrom": 10.822, "positions_angstrom": {"Al": [[3.786, 2.605, 4.403], [4.853, 2.832, 0.902], [2.815, 1.27, 1.86], [5.125, 7.127, 5.264]], "Hf": [[6.423, 0.453, 1.94], [8.364, 10.76, 8.961], [1.169, 0.003, 4.285], [2.004, 6.474, 9.434], [8.806, 0.376, 4.135], [5.931, 4.636, 3.429], [2.105, 3.478, 10.16], [8.002, 7.264, 10.744], [6.408, 2.831, 8.99], [0.56, 0.787, 9.837], [10.79, 6.308, 1.439], [2.636, 5.15, 6.443], [9.752, 4.831, 9.322], [3.167, 1.502, 7.127], [1.993, 8.94, 1.273], [8.018, 7.666, 3.244], [4.884, 10.015, 4.494], [4.307, 0.155, 9.93], [9.417, 10.079, 1.222], [10.095, 7.732, 7.764], [0.536, 7.164, 4.673], [8.944, 4.307, 3.968], [6.432, 1.636, 5.903], [5.329, 6.547, 8.318]], "O": [[6.272, 7.47, 6.822], [8.487, 9.196, 10.332], [2.047, 0.134, 6.186], [8.548, 9.079, 7.818], [0.468, 10.012, 0.345], [1.96, 1.925, 8.694], [8.278, 3.414, 9.905], [1.077, 7.436, 0.13], [3.399, 4.04, 3.492], [6.794, 7.167, 1.667], [10.171, 3.509, 2.519], [1.583, 5.438, 4.701], [2.467, 4.664, 8.367], [10.064, 0.842, 8.211], [1.4, 5.101, 2.176], [6.337, 8.299, 4.456], [9.815, 6.224, 3.402], [5.076, 9.692, 2.547], [9.79, 7.164, 5.949], [8.736, 9.152, 4.587], [0.637, 4.902, 10.474], [6.063, 7.485, 10.012], [6.614, 2.194, 0.681], [8.661, 6.566, 8.918], [0.829, 8.952, 8.216], [2.957, 3.044, 1.12], [3.614, 10.493, 8.144], [1.105, 9.02, 5.141], [4.595, 1.51, 2.154], [9.354, 7.919, 1.508], [3.493, 7.441, 8.441], [4.543, 2.307, 10.015], [10.254, 3.625, 7.869], [0.399, 2.441, 10.798], [5.836, 10.261, 0.247], [7.715, 9.629, 2.295], [2.438, 10.408, 2.663], [9.256, 0.783, 10.639], [8.228, 2.525, 4.84], [3.521, 7.475, 1.713], [5.059, 2.19, 7.363], [0.993, 7.778, 2.697], [4.185, 1.016, 5.083], [2.592, 0.671, 0.159], [0.266, 6.181, 8.444], [7.634, 3.859, 2.46], [6.577, 0.698, 8.974], [7.608, 2.675, 7.317], [3.911, 8.516, 5.423], [5.863, 10.356, 6.272], [2.076, 1.859, 3.478], [9.103, 5.559, 0.484], [10.499, 3.75, 5.153], [5.843, 4.734, 8.82], [5.19, 4.456, 1.542], [1.751, 7.026, 6.496], [6.615, 0.505, 4.027], [3.556, 9.163, 10.715], [10.429, 10.469, 2.988], [5.534, 3.136, 4.677], [4.462, 5.818, 6.377], [3.151, 5.366, 10.709], [2.701, 3.114, 5.838], [8.19, 0.386, 6.218], [8.468, 1.129, 2.175], [10.487, 1.081, 5.096], [4.779, 6.224, 3.715], [7.434, 5.765, 4.235]], "Zr": [[9.572, 2.284, 6.622], [1.137, 3.715, 3.675], [3.39, 5.445, 1.96], [7.415, 9.118, 6.158], [8.667, 2.841, 1.014], [2.402, 8.974, 6.95], [5.172, 8.392, 0.97]]}}, "structure_relaxed_by_dft": {"cubic_cell_side_angstrom": 10.802, "positions_angstrom": {"Al": [[3.786, 2.601, 4.408], [4.841, 2.843, 0.901], [2.809, 1.281, 1.857], [5.112, 7.114, 5.249]], "Hf": [[6.413, 0.461, 1.933], [8.329, 10.733, 8.941], [1.165, 10.794, 4.27], [2.003, 6.452, 9.429], [8.787, 0.372, 4.11], [5.895, 4.625, 3.436], [2.128, 3.446, 10.138], [7.979, 7.234, 10.719], [6.396, 2.824, 8.994], [0.551, 0.782, 9.808], [10.769, 6.272, 1.433], [2.613, 5.147, 6.432], [9.761, 4.811, 9.309], [3.163, 1.503, 7.107], [1.982, 8.906, 1.277], [8.008, 7.648, 3.239], [4.876, 9.993, 4.491], [4.308, 0.167, 9.903], [9.404, 10.05, 1.204], [10.08, 7.71, 7.754], [0.524, 7.148, 4.667], [8.914, 4.295, 3.979], [6.426, 1.627, 5.902], [5.316, 6.534, 8.294]], "O": [[6.26, 7.462, 6.813], [8.447, 9.17, 10.309], [2.046, 0.141, 6.161], [8.545, 9.06, 7.804], [0.475, 9.995, 0.339], [1.944, 1.911, 8.66], [8.266, 3.411, 9.878], [1.059, 7.423, 0.131], [3.438, 4.039, 3.497], [6.781, 7.167, 1.662], [10.144, 3.516, 2.519], [1.582, 5.426, 4.681], [2.46, 4.644, 8.357], [10.04, 0.819, 8.18], [1.407, 5.088, 2.182], [6.331, 8.281, 4.445], [9.788, 6.212, 3.392], [5.074, 9.675, 2.542], [9.747, 7.14, 5.941], [8.737, 9.124, 4.559], [0.66, 4.9, 10.467], [6.048, 7.473, 9.982], [6.59, 2.206, 0.645], [8.662, 6.548, 8.906], [0.824, 8.946, 8.22], [2.951, 3.06, 1.147], [3.604, 10.474, 8.122], [1.087, 9.004, 5.146], [4.593, 1.512, 2.143], [9.336, 7.89, 1.489], [3.483, 7.431, 8.423], [4.499, 2.339, 9.992], [10.255, 3.601, 7.863], [0.381, 2.454, 10.759], [5.83, 10.247, 0.252], [7.713, 9.619, 2.3], [2.434, 10.396, 2.643], [9.233, 0.77, 10.604], [8.216, 2.511, 4.846], [3.505, 7.465, 1.679], [5.051, 2.192, 7.356], [0.99, 7.756, 2.702], [4.177, 1.011, 5.079], [2.576, 0.733, 0.14], [0.277, 6.161, 8.429], [7.595, 3.841, 2.478], [6.525, 0.682, 8.97], [7.61, 2.626, 7.332], [3.904, 8.498, 5.427], [5.863, 10.332, 6.268], [2.088, 1.859, 3.48], [9.076, 5.511, 0.49], [10.48, 3.754, 5.152], [5.844, 4.724, 8.795], [5.189, 4.46, 1.535], [1.728, 7.014, 6.486], [6.604, 0.498, 4.019], [3.54, 9.19, 10.701], [10.414, 10.447, 2.967], [5.532, 3.115, 4.688], [4.447, 5.805, 6.356], [3.167, 5.348, 10.683], [2.692, 3.116, 5.825], [8.192, 0.367, 6.194], [8.448, 1.137, 2.159], [10.476, 1.082, 5.067], [4.761, 6.24, 3.691], [7.405, 5.752, 4.242]], "Zr": [[9.565, 2.257, 6.612], [1.135, 3.702, 3.671], [3.388, 5.439, 1.954], [7.42, 9.09, 6.14], [8.647, 2.864, 1.012], [2.392, 8.972, 6.947], [5.166, 8.382, 0.966]]}}, "run_times": ["melt and quench on the learned potential PET-MAD-S 1.6 (with VASP's single points, to correct its pressure), 6 runs (98 to 103 atoms): 6,088 to 7,564 s each on 4 vCPUs (AMD EPYC).", "r²SCAN+rVV10 relaxation in VASP, 6 runs (98 to 103 atoms): 342 to 672 s each on 16 vCPUs (AMD EPYC, Intel Xeon).", "r²SCAN response to a field in VASP, 4 runs (100 to 103 atoms): 1,540 to 9,271 s each on 16 vCPUs (AMD EPYC).", "r²SCAN+rVV10 force constants in VASP, 4 runs (100 to 103 atoms): 539 to 664 s each on 16 vCPUs (AMD EPYC).", "r²SCAN+rVV10 elastic constants in VASP, 6 runs (98 to 103 atoms): 966 to 1,220 s each on 16 vCPUs (AMD EPYC, Intel Xeon).", "HSE06 levels in VASP, 4 runs (100 to 103 atoms): 178 to 291 s each on 16 vCPUs (AMD EPYC).", "r²SCAN optical spectrum in VASP, 4 runs (100 to 103 atoms): 516 to 1,217 s each on 16 vCPUs (AMD EPYC)."]}